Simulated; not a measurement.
{"formula": "EuGa4", "space_group": "I4/mmm", "property": "magnetic ground state among collinear orders", "method": {"name": "r²SCAN", "program": "dft", "known_error": "On compounds whose moments are Eu's in our tests, it told rightly whether a magnet has a net moment or is an antiferromagnet in 40 of 65, gave a net moment to 25 of the 51 antiferromagnets, and gave moments to all 6 that have no magnetic order. Its competing phases and elements may have used one too. Put on one zero, their energies agreed within 0.13 meV per atom in nine of ten, but about one magnetic run in fifty ended in another state."}, "notes": ["The moments are spins alone, and a site's is that within a sphere whose radius is about 0.4 of its atom's shortest bond.", "The polarisation is averaged over about 0.1 eV.", "Eu's filled 4f levels lie too high, and can add states of one spin at the Fermi level, so the polarisation may be far too large.", "r²SCAN puts Eu's filled 4f levels too high, which narrows the gap of a compound of divalent Eu or closes it, and its volume can be 5% too small.", "r²SCAN can choose the wrong magnetic order in a metal."], "caution": "Some of these results are doubtful; see the notes after them.", "structure": {"cell": {"a": 4.377, "c": 10.53}, "sites": [["Eu", "2a", 0, 0, 0], ["Ga", "4d", 0, 0.5, 0.25], ["Ga", "4e", 0, 0, 0.383]], "relaxed_in": "r²SCAN", "starting_structure": "a measured one from the Crystallography Open Database"}, "values": {"magnetic_order": "ferromagnetic", "kind_of_order_is_decided_in_this_method": false, "net_moment_μB_per_formula_unit": 6.93, "magnetisation_T": 0.8, "site_moments_μB": {"Eu": 6.86}, "spin_polarisation_at_fermi_level_percent": 36, "list_of_orders": [{"order": "parallel spins", "energy_meV_per_magnetic_atom": 0}, {"order": "spins opposed in none of the Eu–Eu pairs at 4.38 Å and all at 6.11 Å", "energy_meV_per_magnetic_atom": 2.0}, {"order": "spins opposed in all of the Eu–Eu pairs at 4.38 Å and half at 6.11 Å", "energy_meV_per_magnetic_atom": 6.0}, {"order": "spins opposed in half of the Eu–Eu pairs at 4.38 Å and half at 6.11 Å", "energy_meV_per_magnetic_atom": 6.1}]}, "measured": ["The measured magnetic order is antiferromagnetic, with moments at the cell's corner and centre antiparallel, at 4.5 K, by neutron diffraction, on a single crystal (Kawasaki et al., arXiv:1607.02239, 2016).", "A real order can be non-collinear, or repeat over a longer distance than any of the few arrangements that are calculated.", "Measured: saturation moment per atom 1.4 μB (BaAl4-type tetragonal, single crystal, in a saturating field, 2 K, isothermal magnetisation).", "Measured: saturation moment per atom 1.38 μB (single crystal, in a saturating field, saturation magnetization)."], "ground_state": {"method": "r²SCAN", "program": "dft", "energy_above_hull_meV_per_atom": 0}, "notes_on_the_results": {"notes": ["By their coarse meshes of k-points, the list's energies can be several meV off.", "Learned potentials relaxed some other structures of this formula and put them higher, and DFT didn't calculate them, so one may still be lower.", "The magnetic order is undecided, since the lowest states are too close to rank with confidence. One of them has opposed spins and no net moment, and the values are for another.", "No state is clearly lower than this one, of those found from four collinear starts. The list's distances and energies, per Eu, are from rougher runs with fewer k-points, on the structure relaxed from parallel spins. With the full k-points, and relaxed only where that promised a gain, the best other state lies 0.1 meV per Eu lower. That is so slight that parallel spins are shown by convention."]}}